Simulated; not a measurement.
{"material": "amorphous Fe₆₆P₂₂B₁₂", "nominal_atomic_percent": {"B": 12.0, "Fe": 66.0, "P": 22.0}, "how_its_cells_were_made": "The learned potential PET-OMat-S 1.0 cooled 4 melts of about 100 atoms (starting temperature 2200 to 2500 K) at 61 to 68 K/ps, with its pressure corrected to DFT's, to 45% of their starting temperature, and then to 300 K in a few ps. VASP, in r²SCAN at one k-point, with collinear spin from a ferromagnetic start, then relaxed each glass's atoms and volume at 0 K. So fast a quench leaves more disorder than a real glass has, and the composition may really crystallise or unmix.", "cell": "Number 4 of 4. One cell's values scatter about the glass's.", "atoms_in_the_cell": {"B": 12, "Fe": 66, "P": 22}, "structure": {"method": "A learned potential's quench, relaxed in r²SCAN by VASP.", "cubic_cell_side_angstrom": 10.308, "positions_angstrom": {"B": [[0.08, 9.2, 5.84], [9.43, 3.24, 2.87], [1.35, 2.37, 0.51], [8.52, 1.68, 10.28], [5.07, 6.41, 4.97], [5.88, 8.0, 2.38], [7.74, 9.89, 3.98], [8.76, 2.06, 1.73], [3.36, 5.8, 4.81], [0.34, 5.4, 0.49], [0.2, 0.17, 8.68], [2.98, 4.77, 3.45]], "Fe": [[4.11, 6.79, 3.07], [9.77, 0.15, 4.33], [8.41, 9.55, 9.75], [0.94, 7.39, 6.07], [6.47, 5.95, 2.96], [3.87, 5.53, 9.11], [7.89, 1.78, 3.69], [8.26, 0.13, 1.88], [9.78, 4.92, 8.86], [6.88, 5.66, 5.64], [0.96, 9.64, 2.42], [2.11, 1.16, 9.08], [10.2, 8.0, 3.87], [3.32, 1.23, 6.5], [9.62, 7.14, 10.1], [7.74, 3.26, 9.15], [10.24, 0.7, 0.43], [3.67, 8.1, 9.22], [9.64, 5.52, 2.45], [5.93, 1.6, 7.9], [1.94, 9.28, 7.63], [8.48, 1.04, 8.03], [0.61, 1.84, 2.46], [9.91, 3.45, 6.77], [3.68, 3.29, 8.1], [3.2, 0.43, 2.94], [7.22, 2.9, 6.29], [7.05, 0.41, 5.69], [3.11, 8.55, 1.3], [1.58, 5.14, 7.37], [5.02, 6.96, 0.84], [3.54, 7.78, 5.4], [8.32, 8.4, 5.57], [0.58, 0.86, 6.72], [9.9, 3.43, 0.77], [0.84, 3.79, 3.83], [10.23, 2.34, 8.97], [6.02, 4.69, 7.96], [7.36, 7.32, 0.61], [1.6, 6.12, 3.86], [5.97, 8.26, 4.51], [4.42, 0.24, 0.54], [1.63, 6.56, 9.53], [8.81, 4.26, 4.61], [6.58, 1.93, 0.87], [5.91, 10.25, 3.02], [4.48, 4.41, 1.78], [2.56, 3.81, 5.53], [1.11, 7.06, 1.67], [1.7, 3.98, 9.55], [1.92, 9.74, 5.02], [3.15, 2.79, 3.3], [5.75, 7.39, 6.89], [7.91, 8.22, 2.89], [4.79, 4.47, 4.35], [3.5, 2.57, 0.42], [5.95, 8.98, 9.14], [5.23, 1.85, 4.67], [6.34, 4.97, 0.28], [1.8, 4.34, 1.69], [5.14, 9.77, 6.79], [9.72, 8.93, 7.7], [4.17, 5.46, 6.62], [7.91, 6.99, 8.13], [1.05, 8.97, 9.98], [7.66, 3.89, 2.0]], "P": [[10.27, 6.87, 7.97], [1.64, 1.54, 4.45], [9.58, 8.59, 1.43], [0.37, 5.27, 5.48], [4.3, 9.96, 4.77], [8.45, 6.51, 4.26], [2.29, 8.18, 3.48], [2.84, 7.05, 7.42], [5.85, 6.7, 9.11], [4.0, 10.28, 8.61], [8.15, 4.74, 7.29], [7.44, 9.3, 7.49], [9.01, 1.68, 5.8], [5.36, 3.22, 9.62], [3.05, 6.09, 0.89], [8.51, 5.25, 0.36], [4.94, 3.32, 6.31], [6.72, 3.68, 4.03], [6.37, 9.42, 0.95], [1.64, 2.79, 7.49], [4.86, 1.88, 2.29], [2.18, 0.45, 0.92]]}}, "density": {"method": "The volume that VASP's r²SCAN gave after the learned potential's quench.", "known_error": "Against 31 measured amorphous metals it was 3% high on average, and its root-mean-square error in a change was 9%.", "g_per_cm3": 6.82}}